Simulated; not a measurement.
{"formula": "ZnAlSbTe", "space_group": "R3m", "property": "spin–orbit splittings at the band edges", "method": {"name": "r²SCAN with spin–orbit coupling", "program": "dft", "known_error": "In our tests on 11 semiconductors with no atom heavier than tellurium, r²SCAN's split-off energies were typically 5% under the measured ones (in Carrier and Wei, arXiv:cond-mat/0403409), while its gaps are usually too narrow, and its spin splittings have had only one test against measurement (Sakano et al., arXiv:1205.3005)."}, "notes": ["The bands, and so the gap, were made self-consistent with spin–orbit coupling, with no atom moved.", "The remaining notes are on the crystal's structure and ground state.", "The gap in r²SCAN+rVV10 is typically 20 to 30% too narrow, by our tests.", "With spin–orbit coupling a gap in r²SCAN+rVV10 is usually too narrow, so it needn't be nearer the real one than the gap without."], "structure": {"cell": {"a": 4.33, "c": 21.199}, "sites": [["Zn", "3a", 0, 0, 0], ["Al", "3a", 0, 0, 0.4969], ["Sb", "3a", 0, 0, 0.1229], ["Te", "3a", 0, 0, 0.6226]], "relaxed_in": "r²SCAN+rVV10", "starting_structure": "a calculated one from the Alexandria database"}, "values": {"r²SCAN_gap_without_the_coupling_eV": 1.66, "r²SCAN_gap_with_the_coupling_eV": 1.44, "valence_top_at": "Γ", "conduction_bottom_at": "Γ", "valence_split_off_energy_eV": 0.69, "valence_spin_splitting_meV": 0, "valence_spin_splitting_coefficient_α_eV_Å": "under 0.05", "conduction_spin_splitting_meV": 0, "conduction_spin_splitting_coefficient_α_eV_Å": 0.12}, "ground_state": {"method": "r²SCAN+rVV10", "program": "dft", "energy_above_hull_meV_per_atom": 9, "magnetic_order": "none"}, "notes_on_the_results": {"notes": ["Without the coupling, the valence edge at Γ has three levels within 104 meV. With it, the second pair of levels there lies 63 meV lower than the first, and the third 728 meV lower. That fits one threefold level which the crystal field has split, with a split-off energy of 691 meV, though the levels' orbitals weren't examined.", "Without the coupling, the conduction edge isn't a threefold level that lies clear of the other bands, so it gets no split-off energy.", "Spins at the valence edge: the band's two branches lie within 1 meV of each other. Near Γ they have no splitting that is linear in k, or one with a coefficient under 0.05 eV Å.", "Spins at the conduction edge: the band's two branches lie within 1 meV of each other. Near Γ they part by 2αk, with a linear coefficient α of 0.12 eV Å across [0 0 1] and next to nothing along it. The spins circle round the point at right angles to k, in Rashba's pattern. Their component along any one axis makes up at most 50% of their squared length, with each direction of k weighted by its splitting squared."]}, "run_times": {"this_property": ["r²SCAN single point, 2 runs (4 atoms): 5 s (108 k-points) and 10 s (392 k-points) on 4 vCPUs (Intel Xeon).", "r²SCAN single point with band energies, 2 runs (4 atoms, 108 k-points): 3 s (bands at 9 k-points) and 11 s (bands at 68 k-points) on 4 vCPUs.", "r²SCAN+SOC single point with band energies (4 atoms, 108 k-points, with a search for the band edges): 14 s on 16 vCPUs (AMD EPYC).", "Together these used 5.7 vCPU-minutes."]}}